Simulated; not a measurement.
{"formula": "Na2Mg(CO3)2", "space_group": "R-3", "property": "the elastic constants, and the bulk, shear and Young's moduli", "method": {"name": "small strains, starting from the crystal as relaxed in revPBE", "program": "our DFT code", "run_in": "revPBE", "as_run": ["Our DFT code strained the relaxed crystal, in revPBE."], "by_quantity": ["bulk modulus: revPBE, Hill's mean"], "in_general": "The cell is strained slightly along each independent direction, its atoms are relaxed, and the elastic constants are read from the stresses, in the ground state's own method and magnetic order. The moduli are Hill's means for a dense polycrystal at 0 K. They say how a perfect crystal gives at first, and nothing of when it yields or breaks. Our DFT code, VASP or ABINIT gives the forces and stresses, and our own scripts fit the constants to them. Outside our DFT code they also relax the atoms, and they correct VASP's stress for its cutoff."}, "notes": ["Our DFT code strained the relaxed crystal, in revPBE."], "caution": "Some of these results are doubtful; see the notes after them.", "values": {"bulk_modulus_in_GPa": 48, "shear_modulus_in_GPa": 28, "Young's_modulus_in_GPa": 70}, "structure": {"cell": {"a": 5.052, "c": 17.083}, "sites": [["Na", "6c", 0, 0, 0.2051], ["Mg", "3a", 0, 0, 0], ["C", "6c", 0, 0, 0.4084], ["O", "18f", 0.0454, 0.4587, 0.2571]], "relaxed_in": "revPBE", "starting_structure": "a measured one from the Crystallography Open Database"}, "notes_on_the_results": {"notes": ["Elastic constants in GPa (atoms relaxed under strains of about 1%, x along a and y in the plane of a and b): C₁₁ = 142, C₁₂ = 36.0, C₁₃ = 11.4, C₃₃ = 68.7, C₄₄ = 13.2, C₁₄ = −9.8, C₁₅ = 2.7.", "A polycrystal, by Hill's mean: bulk modulus 48.4 GPa, shear modulus 27.9 GPa, Young's modulus 70.1 GPa, Poisson's ratio 0.26. The crystal is so anisotropic that the mean is only a rough guide, since Reuss's and Voigt's bounds put the shear modulus between 20.2 and 35.6 GPa."]}, "run_times": {"this_calculation": ["Our DFT code, revPBE relaxation in a fixed cell for the elastic constants, 4 runs (11 atoms, 196 k-points): from 7 s (5 steps) to 16 s (6 steps) on 16 vCPUs, summing to 41 s.", "Our DFT code, revPBE relaxation in a fixed cell for the elastic constants (11 atoms, 196 k-points, 4 steps): 8 s on 4 vCPUs (AMD EPYC).", "Together these used 11 vCPU-minutes."]}}